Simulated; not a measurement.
{"material": "amorphous SiO₂/largely crystalline HfO₂ with an oxide layer of 75% Mg and 25% Sr", "family": "dipole layers between amorphous silica and largely crystalline hafnia", "design": {"dopant": "Sr", "codopant": "Mg", "share": 75}, "added_cations_1e14_per_cm2": {"Mg": 5.44, "Sr": 1.81}, "method": "Learned potentials made this structure. NEP89 quenched the two films, and PET-MAD relaxed them, and then, with every mass set to 25 u, melted the middle of the stack at 5000 K, held it at 3200 K for 4.5 ps, cooled it to 1400 K in 9 ps and then to 100 K, and relaxed it. r²SCAN at 500 eV (PAW, Γ point, dipole correction) then relaxed it for up to 12 steps, towards 0.12 eV/Å. Atoms tagged 0 stayed where the potentials put them, and those tagged 2 moved as one body. The undoped stacks' and crystalline oxides' values were calculated beforehand in the DFT code, with the same PAW files. A threshold shift is the vacuum step of a blank, which is the same stack with a layer of HfO₂, less this stack's.", "check_against_measurements": "This method missed its check: for six elements, differences between mean shifts were 0.32 V off, where 0.25 was allowed and predicting no change gives 0.44. That supports a large change's direction, and not its size. The other quantities are unchecked. Measured with Sr alone, in other stacks: the most negative of five caps of unknown dose (Kirsch et al., Applied Physics Letters, 2008), whose shifts were 0.25 to 0.6 V in size (Sivasubramani et al., VLSI Symposium 2007).", "limits": "There is no silicon channel, gate metal or fixed charge, and the layer was put at the interface by hand. The potentials have no explicit long-range electrostatics. PET-MAD's energies favour large dipoles more than r²SCAN's do, so it probably exaggerates differences between layers. The slab's free faces can set its gap. The melt's height is fixed by an assumed volume for each oxide, which the added thickness mostly repeats.", "note": "This is one small glass. Its step scatters from glass to glass by 0.6 to 1.2 V, depending on the layer, so only the mean of many is a prediction. A state's shares are as the DFT code divides it among the atoms, and another division would give other shares.", "zero_of_the_shifts": "The blank only adds HfO₂ to HfO₂, which should shift nothing, yet its vacuum step lies 0.26 ± 0.05 V from that of the stack with no layer, for an unknown cause. So the zero of these shifts is unsure by about that much, and those from the blank were mostly more negative than the measured ones.", "threshold_shift_of_all_cells_V": {"mean": -0.595, "standard_error": 0.08, "cells": 128, "mean_from_the_stack_with_no_layer": -0.33}, "r2SCAN": {"vacuum_step_hafnia_less_silica_eV": -1.711, "slab_gap_eV": 3.652, "highest_filled_state_shares": {"Si": 0.05, "O": 0.94, "Hf": 0.0, "Sr": 0.01, "Mg": 0.0}, "lowest_empty_state_shares": {"Si": 0.0, "O": 0.44, "Hf": 0.55, "Sr": 0.0, "Mg": 0.0}, "threshold_shift_V": 0.171, "largest_force_left_eV_per_angstrom": 0.087, "dopants": {"Mg": {"effective_coordination_number": 4.49, "oxygen_bond_angstrom": 2.026, "share_of_its_oxygens_on_Si": 0.48, "share_of_its_oxygens_on_Hf": 0.71}, "Sr": {"effective_coordination_number": 5.44, "oxygen_bond_angstrom": 2.502, "share_of_its_oxygens_on_Si": 0.73, "share_of_its_oxygens_on_Hf": 0.27}}, "Si_O_Si_bridges": 41, "oxygens_on_one_Si": 14, "O_O_bonds": 0}, "structure_from_the_learned_potentials": {"cell_angstrom": [10.5, 10.5, 29.0], "elements": "Si O Si O O O O Si Si Si O Si Si O O O O O Si O O O Si Si O O Si O O Si Si O Si O O O O O Si O O Si O O O O O Si Si O O O O Si Si O O O O O O Si Si O O O O Si O Si O O O Hf Hf O Hf Hf O Hf Hf O O O O O O O O O Hf Hf Hf O O O O O O O Hf Hf Hf Hf O O O O Hf O O O Hf O O Hf O O O O O Hf O O O O O Hf O O O O Hf O Hf Hf Hf Hf O O O O O Hf O Sr Mg O O Mg Mg Mg O Mg Mg O O O O Sr", "tags": "1111100100001101100111010101011000010011100001010010110000011100101110112221112112112111112221111212111212121111121222121121221211121111121112211111111111111111", "positions_angstrom": [[6.439, 6.894, 9.938], [5.283, 6.624, 17.325], [1.849, 4.378, 10.903], [3.987, 2.03, 12.911], [7.212, 0.363, 10.032], [4.228, 0.771, 6.261], [3.615, 0.023, 8.616], [10.15, 6.235, 10.398], [8.544, 1.323, 6.377], [1.654, 8.799, 6.881], [7.317, 7.693, 6.358], [6.32, 3.353, 6.413], [7.819, 4.498, 11.155], [7.264, 3.316, 10.232], [10.498, 6.438, 8.802], [6.871, 5.843, 11.143], [9.278, 4.821, 10.609], [3.289, 8.769, 6.712], [4.272, 9.977, 7.231], [6.693, 8.349, 10.589], [0.096, 1.109, 12.516], [4.052, 5.737, 15.298], [1.027, 1.058, 6.092], [5.878, 3.072, 9.43], [3.034, 5.487, 8.278], [4.941, 2.173, 10.38], [7.544, 6.204, 7.001], [9.402, 7.388, 11.136], [8.376, 9.32, 8.241], [5.083, 1.512, 11.881], [7.154, 2.826, 13.639], [3.107, 3.1, 7.387], [0.102, 6.146, 7.222], [7.594, 2.522, 5.828], [7.888, 10.376, 5.961], [9.936, 9.326, 14.294], [9.104, 5.886, 6.694], [1.35, 9.315, 8.423], [0.471, 0.129, 11.273], [9.768, 10.499, 10.194], [1.017, 5.762, 11.157], [2.081, 4.222, 7.922], [1.308, 1.248, 7.698], [0.946, 4.78, 6.915], [2.177, 1.953, 5.314], [1.598, 3.4, 12.118], [8.712, 1.345, 8.021], [6.702, 9.86, 11.223], [7.343, 9.203, 6.961], [6.665, 4.953, 6.42], [6.579, 1.872, 12.481], [1.139, 9.95, 5.834], [5.214, 10.394, 11.629], [4.058, 5.511, 9.522], [8.544, 0.18, 9.145], [5.803, 9.532, 7.353], [6.145, 2.661, 7.892], [0.892, 7.412, 6.573], [7.179, 6.339, 8.58], [8.414, 2.096, 14.441], [1.516, 3.767, 9.398], [0.972, 9.367, 13.772], [2.012, 0.276, 8.809], [4.918, 3.121, 5.576], [3.388, 4.949, 10.877], [10.025, 1.533, 5.732], [1.726, 0.657, 10.357], [5.224, 6.855, 15.648], [5.25, 4.514, 9.183], [3.613, 2.255, 6.087], [4.824, 6.921, 9.703], [7.682, 9.826, 12.49], [2.029, 9.645, 21.837], [9.035, 7.974, 22.967], [0.296, 5.537, 21.359], [0.394, 6.196, 19.35], [9.057, 2.674, 20.749], [8.846, 2.167, 16.727], [9.045, 4.548, 21.864], [3.815, 0.214, 18.732], [5.538, 7.692, 19.083], [7.286, 6.729, 23.095], [5.377, 9.531, 18.052], [7.356, 1.097, 20.498], [5.534, 1.582, 22.541], [2.047, 10.448, 14.4], [7.442, 8.719, 19.116], [5.447, 1.646, 18.793], [2.128, 2.955, 14.828], [7.328, 3.744, 16.806], [3.776, 0.246, 22.374], [7.278, 0.246, 22.386], [5.533, 7.982, 22.961], [3.768, 8.826, 19.728], [3.809, 3.599, 20.343], [3.586, 0.69, 16.644], [2.1, 1.525, 18.884], [3.788, 9.168, 23.677], [7.155, 6.192, 19.441], [9.036, 1.578, 22.557], [0.408, 0.224, 18.623], [0.102, 7.267, 15.825], [2.988, 9.24, 15.957], [3.796, 5.54, 21.357], [3.633, 6.152, 19.295], [2.035, 1.582, 22.539], [8.972, 5.948, 17.61], [2.025, 7.075, 21.16], [3.248, 5.449, 17.24], [3.821, 1.09, 20.603], [0.268, 8.859, 19.589], [4.626, 8.361, 15.363], [2.074, 2.642, 20.733], [5.546, 4.554, 21.854], [9.152, 3.165, 18.604], [0.275, 0.244, 22.384], [5.526, 7.074, 21.155], [3.786, 6.727, 23.098], [5.958, 3.287, 14.589], [0.281, 9.164, 23.686], [1.613, 8.099, 14.695], [7.007, 0.226, 18.534], [7.275, 9.167, 23.686], [1.194, 5.762, 16.555], [2.045, 4.552, 21.856], [0.286, 6.723, 23.104], [7.246, 3.643, 20.261], [7.301, 5.538, 21.357], [0.345, 3.684, 20.292], [7.909, 4.068, 12.768], [8.977, 0.578, 18.279], [5.535, 9.647, 21.825], [2.289, 2.308, 16.684], [2.73, 7.527, 17.23], [0.077, 4.582, 17.947], [9.133, 7.568, 18.979], [5.517, 2.598, 20.752], [2.032, 7.977, 22.966], [9.919, 3.814, 16.176], [6.664, 6.568, 15.034], [0.157, 1.146, 20.511], [9.039, 7.071, 21.159], [9.029, 9.641, 21.84], [2.08, 7.872, 19.188], [1.027, 9.318, 12.132], [8.064, 7.518, 13.048], [4.029, 3.711, 14.482], [2.084, 9.674, 17.934], [9.887, 8.386, 17.266], [7.594, 4.554, 18.484], [8.03, 5.358, 15.84], [5.774, 2.592, 16.553], [4.041, 3.534, 16.659], [8.951, 0.394, 13.469], [2.078, 1.777, 13.186], [7.076, 1.089, 16.727], [0.402, 1.385, 16.843], [1.98, 3.93, 17.995], [9.431, 6.227, 14.686], [10.478, 4.09, 13.773]]}, "structure_after_r2SCAN": {"cell_angstrom": [10.5, 10.5, 29.0], "elements": "Si O Si O O O O Si Si Si O Si Si O O O O O Si O O O Si Si O O Si O O Si Si O Si O O O O O Si O O Si O O O O O Si Si O O O O Si Si O O O O O O Si Si O O O O Si O Si O O O Hf Hf O Hf Hf O Hf Hf O O O O O O O O O Hf Hf Hf O O O O O O O Hf Hf Hf Hf O O O O Hf O O O Hf O O Hf O O O O O Hf O O O O O Hf O O O O Hf O Hf Hf Hf Hf O O O O O Hf O Sr Mg O O Mg Mg Mg O Mg Mg O O O O Sr", "tags": "1111100100001101100111010101011000010011100001010010110000011100101110112221112112112111112221111212111212121111121222121121221211121111121112211111111111111111", "positions_angstrom": [[6.41, 6.93, 9.895], [5.142, 6.651, 17.013], [1.819, 4.418, 10.847], [3.884, 2.04, 12.789], [7.192, 0.397, 9.991], [4.228, 0.771, 6.261], [3.615, 0.023, 8.616], [10.134, 6.284, 10.385], [8.544, 1.323, 6.377], [1.654, 8.799, 6.881], [7.317, 7.693, 6.358], [6.32, 3.353, 6.413], [7.782, 4.541, 11.114], [7.244, 3.353, 10.197], [10.498, 6.438, 8.802], [6.832, 5.881, 11.108], [9.261, 4.871, 10.63], [3.289, 8.769, 6.712], [4.272, 9.977, 7.231], [6.661, 8.385, 10.549], [0.074, 1.048, 12.465], [3.887, 5.8, 14.989], [1.027, 1.058, 6.092], [5.857, 3.102, 9.402], [3.034, 5.487, 8.278], [4.866, 2.201, 10.285], [7.544, 6.204, 7.001], [9.382, 7.456, 11.075], [8.376, 9.32, 8.241], [4.986, 1.523, 11.773], [7.04, 2.838, 13.499], [3.107, 3.1, 7.387], [0.102, 6.146, 7.222], [7.594, 2.522, 5.828], [7.888, 10.376, 5.961], [9.952, 9.308, 14.161], [9.104, 5.886, 6.694], [1.35, 9.315, 8.423], [0.469, 0.115, 11.198], [9.76, 10.487, 10.162], [0.995, 5.799, 11.16], [2.081, 4.222, 7.922], [1.308, 1.248, 7.698], [0.946, 4.78, 6.915], [2.177, 1.953, 5.314], [1.521, 3.392, 11.996], [8.712, 1.345, 8.021], [6.636, 9.906, 11.162], [7.343, 9.203, 6.961], [6.665, 4.953, 6.42], [6.487, 1.896, 12.329], [1.139, 9.95, 5.834], [5.13, 10.406, 11.532], [4.05, 5.536, 9.515], [8.544, 0.18, 9.145], [5.803, 9.532, 7.353], [6.145, 2.661, 7.892], [0.892, 7.412, 6.573], [7.179, 6.339, 8.58], [8.286, 2.083, 14.281], [1.474, 3.79, 9.369], [0.984, 9.387, 13.588], [2.012, 0.276, 8.809], [4.918, 3.121, 5.576], [3.363, 4.97, 10.862], [10.025, 1.533, 5.732], [1.721, 0.705, 10.336], [5.104, 6.869, 15.341], [5.25, 4.554, 9.172], [3.613, 2.255, 6.087], [4.797, 6.955, 9.683], [7.595, 9.877, 12.443], [1.827, 9.783, 21.503], [8.833, 8.112, 22.634], [0.094, 5.675, 21.025], [0.196, 6.332, 19.028], [8.862, 2.811, 20.414], [8.651, 2.27, 16.46], [8.842, 4.686, 21.531], [3.618, 0.321, 18.45], [5.32, 7.782, 18.743], [7.083, 6.867, 22.761], [5.146, 9.608, 17.708], [7.137, 1.219, 20.171], [5.331, 1.719, 22.208], [2.013, 10.507, 14.196], [7.226, 8.829, 18.786], [5.25, 1.754, 18.467], [1.974, 3.066, 14.612], [7.145, 3.807, 16.532], [3.574, 0.384, 22.04], [7.075, 0.383, 22.052], [5.33, 8.12, 22.627], [3.559, 8.954, 19.447], [3.61, 3.736, 20.01], [3.463, 0.817, 16.384], [1.915, 1.635, 18.572], [3.585, 9.306, 23.344], [6.951, 6.326, 19.121], [8.833, 1.716, 22.224], [0.206, 0.322, 18.295], [-0.072, 7.493, 15.518], [3.0, 9.317, 15.708], [3.594, 5.678, 21.024], [3.452, 6.276, 18.976], [1.832, 1.72, 22.206], [8.77, 6.094, 17.308], [1.822, 7.213, 20.827], [3.064, 5.552, 16.924], [3.63, 1.24, 20.285], [0.078, 8.989, 19.301], [4.586, 8.395, 15.032], [1.874, 2.782, 20.406], [5.344, 4.692, 21.521], [8.98, 3.318, 18.307], [0.072, 0.382, 22.051], [5.324, 7.212, 20.821], [3.583, 6.865, 22.764], [5.81, 3.316, 14.384], [0.079, 9.302, 23.352], [1.625, 8.139, 14.494], [6.806, 0.313, 18.223], [7.073, 9.304, 23.352], [1.024, 5.955, 16.276], [1.842, 4.69, 21.522], [0.084, 6.861, 22.77], [7.044, 3.772, 19.933], [7.098, 5.676, 21.023], [0.147, 3.812, 20.005], [7.84, 4.097, 12.714], [8.774, 0.699, 18.007], [5.332, 9.784, 21.492], [2.135, 2.406, 16.447], [2.679, 7.657, 16.956], [-0.116, 4.742, 17.602], [8.932, 7.703, 18.668], [5.316, 2.731, 20.422], [1.829, 8.115, 22.632], [9.678, 3.97, 15.859], [6.533, 6.527, 14.74], [-0.037, 1.273, 20.176], [8.836, 7.208, 20.826], [8.827, 9.779, 21.506], [1.884, 7.998, 18.866], [1.033, 9.272, 11.967], [7.884, 7.551, 12.865], [3.9, 3.78, 14.231], [1.902, 9.785, 17.615], [9.709, 8.572, 16.996], [7.389, 4.695, 18.16], [7.942, 5.378, 15.522], [5.568, 2.644, 16.335], [3.867, 3.636, 16.416], [8.91, 0.391, 13.39], [1.978, 1.803, 13.056], [6.89, 1.155, 16.436], [0.209, 1.519, 16.545], [1.769, 4.057, 17.697], [9.323, 6.365, 14.424], [10.459, 4.297, 13.552]]}, "run_times": ["melt and quench of 2 cells with the learned potential PET-MAD, 64 runs (160 atoms): 2,382 to 5,599 s each on 4 vCPUs (AMD EPYC, Intel Xeon).", "r²SCAN relaxation, 128 runs (160 atoms): 110 to 929 s each on 16 vCPUs (AMD EPYC, Intel Xeon).", "HSE06 single point, 4 runs (160 atoms): 426 to 671 s each on 16 vCPUs (AMD EPYC)."]}